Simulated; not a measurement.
{"formula": "InAlO3", "space_group": "P6_3/mmc", "property": "doping limits", "method": {"name": "r²SCAN supercells of the charged native defects, at one k-point, corrected for their size, and set against HSE06's band edges", "program": "VASP 6.6.1, with our DFT code for the band edges and the permittivity, and pydefect 0.10.1 for the correction", "known_error": "Where two crystals' limits differed by 0.75 eV or more, the one with the lower value had reached the higher measured carrier density in 26 of 26 p-type pairs, mostly against three oxides, and 36 of 47 n-type ones, and in wide gaps the limits can be too hopeful by 0.7 eV or more."}, "notes": ["The limits are from vacancies of In, Al and O; interstitial In, Al and O; the antisites O on Al, O on In, Al on O, In on O and In on Al. Net charges are in brackets, with any spin. With its electrons paired, each is taken at its usual charges, or, if it has none, at growing charges of both signs, up to one that is too great for it, and beyond 4 only as far as its ions' full charges lead. Unpaired electrons are tried where one of those states has a level for them. A listed state needn't be the defect's stable one anywhere in the gap, and at a high charge may include carriers that the host traps beside it. The supercell has 90 atoms, and its images lie 9.8 Å apart. There, at one mean-value k-point, away from Γ, VASP relaxed 99 defect structures with PBEsol, and then, with r²SCAN, each defect's best at each charge that it held. A relaxation stops, often at its first step in the second functional, once it is predicted to gain under 4 meV more in the first or 8 meV in the second, and that gain is counted. One that runs out of steps may have up to 50 meV left. The size correction (after Kumagai and Oba) uses a static permittivity of 8.9 to 11.7 by axis.", "A limit is the Fermi level at which the first of these native defects costs nothing, and says nothing of whether a dopant dissolves or is shallow.", "The remaining notes are on the crystal's structure and ground state.", "The gap in r²SCAN is typically 20 to 30% too narrow, by our tests."], "caution": "Some of these results are doubtful; see the notes after them.", "structure": {"cell": {"a": 3.251, "c": 11.871}, "sites": [["In", "2a", 0, 0, 0], ["Al", "2c", "1/3", "2/3", 0.25], ["O", "2b", 0, 0, 0.25], ["O", "4f", "1/3", "2/3", 0.0917]], "relaxed_in": "r²SCAN", "starting_structure": "a calculated one from the Materials Project"}, "values": {"host_band_gap_eV": 4.05, "p_type_limit_above_valence_band_eV": 0.68, "n_type_limit_below_conduction_band_eV": -0.75, "growth_for_these_limits": "the best for each doping", "are_only_lower_bounds": true}, "ground_state": {"method": "r²SCAN", "program": "our DFT code", "energy_above_hull_meV_per_atom": 32, "magnetic_order": "none"}, "notes_on_the_results": {"notes": ["Aligned by the mean electrostatic potential, HSE06's valence-band top lies 0.84 eV below r²SCAN's, and its conduction-band bottom 0.17 eV above r²SCAN's, whose gap is 3.05 eV with the supercell's settings. The chemical potentials are bounded by the crystal's competing phases, calculated in our DFT code with r²SCAN at 0 K, and by O₂ at 1000 K and 1 bar, with free energies from CODATA and the NIST-JANAF tables. Any lower form of its own formula is ignored. These energies put the crystal 32 meV per atom above its competing phases of other formulas, so it is taken as level with them, which narrows the chemical potentials' range or fixes them.", "p-type limit: 0.68 eV, counted from the valence-band top into the gap. With the Fermi level there, the O vacancy (2+) costs nothing. This is with chemical potentials, counted from the elements at 0 K, of −2.98 eV for In, −6.62 eV for Al and −1.10 eV for O, in equilibrium with O₂ gas at 1000 K and 1 bar, solid Al₂O₃ from the Materials Project and solid In₂O₃ from the Materials Project.", "In that growth, with the Fermi level at the valence-band top, the formation energies, in the order in which the donors would pin it, are −1.36 eV for the O vacancy (2+), 0.08 eV for interstitial Al (3+), 1.05 eV for Al on O (5+), 2.92 eV for In on O (5+), 2.69 eV for Al on O (4+, spin 1/2), 2.20 eV for interstitial In (3+), 2.94 eV for In on O (4+, spin 1/2), 1.07 eV for the O vacancy (+, spin 1/2), 3.30 eV for In on O (3+), 4.23 eV for Al on O (3+), 5.26 eV for interstitial In (2+, spin 1/2), 7.04 eV for In on O (2+, spin 1/2), 7.75 eV for Al on O (2+, spin 1/2), 5.98 eV for O on Al (+, spin 1), 7.01 eV for O on In (+, spin 1), 7.83 eV for interstitial In (+), 9.63 eV for In on O (+) and 11.11 eV for Al on O (+). Around the O vacancy (2+), its nearest Al (at first 1.88 Å away) moves about 0.35 Å outwards, and its 3 nearest In (at first 2.17 Å away) move about 0.15 Å outwards.", "n-type limit: −0.75 eV, counted from the conduction-band bottom into the gap, and so inside the band. Only with the Fermi level there would the In vacancy (3−) cost nothing. This is with chemical potentials, counted from the elements at 0 K, of 0.00 eV for In, −3.64 eV for Al and −3.08 eV for O, in equilibrium with elemental In, solid Al₂O₃ from the Materials Project and solid In₂O₃ from the Materials Project.", "In that growth, with the Fermi level at the conduction-band bottom, the formation energies, in the order in which the acceptors would pin it, are 2.24 eV for the In vacancy (3−), 2.44 eV for the Al vacancy (3−), 2.48 eV for interstitial O (2−), 4.18 eV for the Al vacancy (2−, spin 1/2), 4.31 eV for the In vacancy (2−, spin 1/2), 7.64 eV for O on Al (3−), 7.80 eV for O on In (3−), 3.89 eV for interstitial O (−, spin 1/2), 8.20 eV for O on Al (2−, spin 1/2), 8.56 eV for O on In (2−, spin 1/2), 8.29 eV for In on O (−), 9.60 eV for Al on O (−), 9.74 eV for O on Al (−) and 10.18 eV for O on In (−). Around the In vacancy (3−), its 6 nearest O (at first 2.17 Å away) move about 0.2 Å outwards.", "HSE06 often falls short in a gap this wide. DD-RSH-CAM, a hybrid whose exact exchange follows the crystal's screening in r²SCAN, puts the band edges 5.5 eV apart, by our DFT code and without spin–orbit coupling. In oxides that is often 0.5 eV or more too wide. With its edges in place of HSE06's, the same defects would give a p-type limit of 1.86 eV and an n-type limit of −0.43 eV. In our tests on four oxides and nitrides, published n-type limits lay within about 0.2 eV of DD-RSH-CAM's, and three p-type ones between the two hybrids'.", "O on Al (3+), O on Al (2+), O on In (3+) and O on In (2+) are left out, since each doesn't hold that charge here, and takes electrons from the valence band or from distant atoms. O on Al (5−), O on Al (4−), O on In (5−), O on In (4−), Al on O (3−), Al on O (2−), In on O (3−), In on O (2−), In on Al (2−) and In on Al (−) are left out, since each doesn't hold that charge here, and gives electrons to the conduction band or to distant atoms. Whether a defect holds a charge was tested only in PBEsol or r²SCAN, so a state that is left out might be held with the Fermi level between r²SCAN's band edge and HSE06's. Both limits lie beyond r²SCAN's own band edges, so such a state could pin the Fermi level sooner. One of the runs for O on In (5−) gave no usable energy, so a cheaper form may have been missed. A hole or an electron in a wide orbital that is made of a band's own states is taken to move with that band's edge from r²SCAN to HSE06. The formation energies above include that change, which is 0.17 eV for In on O (2+, spin 1/2). Far inside a band, a charge state that wasn't calculated can form first. So may one that the defect doesn't hold at the band's edge. Such a limit can therefore be too hopeful, by up to about 1 eV.", "A self-trapped hole in the perfect crystal, which isn't counted here, costs nothing with the Fermi level 0.68 eV above the valence-band top, so by this method it pins the Fermi level there first.", "The remaining notes are on the crystal's structure and ground state.", "An estimate puts this formula's other structure higher. It rests on a stored DFT result in our DFT code's r²SCAN+rVV10, shifted by a fit to the scale of our DFT code's r²SCAN. Only the shift depends on a structure that a learned potential relaxed."]}, "run_times": {"this_property": ["Our DFT code, r²SCAN single point (10 atoms, 98 k-points): 3 s on 4 vCPUs (AMD EPYC 9R45).", "Our DFT code, HSE06 single point with band energies (10 atoms, 72 k-points, bands at 1 k-point): 7 s on 16 vCPUs (AMD EPYC).", "Our DFT code, r²SCAN single point with band energies (10 atoms, 243 k-points, bands at 4 k-points): 6 s on 4 vCPUs (AMD EPYC 7R13).", "Our DFT code, r²SCAN DFPT Γ-point phonons, permittivity and Born charges with their ground state (10 atoms, 98 k-points, further k-points of its own for the field's response): 20 s on 4 vCPUs (AMD EPYC 9R45).", "pydefect, finite-size charge corrections, 132 runs: 1 to 3 s each on 4 vCPUs, summing to 4.7 min.", "Our DFT code, r²SCAN DFPT permittivity and Born charges with their ground state (10 atoms, 98 k-points, further k-points of its own for the field's response): 10 s on 4 vCPUs (AMD EPYC 9R45).", "Our DFT code, RPA@r²SCAN dielectric matrix at one q-point with its ground state (10 atoms, 9 k-points, 975 empty bands, 150 eV screening cutoff): 5 s on 16 vCPUs (AMD EPYC).", "Our DFT code, DD-RSH-CAM single point (10 atoms, 72 k-points): 9 s on 16 vCPUs (Intel Xeon).", "Our DFT code, DD-RSH-CAM's screened stand-in single point with band energies (10 atoms, 72 k-points, bands at 1 k-point): 36 s on 16 vCPUs (AMD EPYC).", "Its runs, timed or not, include those on the perfect crystal, and any on an element, but not those behind its hull of competing phases."]}}